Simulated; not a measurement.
{"formula": "BiScS3", "space_group": "P2_1/m", "property": "point defect", "of": {"defect": "interstitial Bi"}, "method": {"name": "r²SCAN+rVV10 supercell at one k-point, searched from several starting structures in PBEsol, corrected for its size, and set against HSE06's band edges", "program": "VASP 6.6.1, with our DFT code for the band edges and the permittivity, and pydefect 0.10.1 for the correction"}, "notes": ["Charges from +3 to +1 were calculated, in a supercell of 50 atoms whose images lie 10.0 Å apart. There, at one mean-value k-point, away from Γ, VASP relaxed twelve defect structures with PBEsol, and then, with r²SCAN+rVV10, the best at each charge that the defect held. A relaxation stops, often at its first step in the second functional, once it is predicted to gain under 4 meV more in the first or 8 meV in the second, and that gain is counted. One that runs out of steps may have up to 50 meV left. The size correction (after Kumagai and Oba) uses a static permittivity of 13 to 47 by axis.", "Only its likeliest places were calculated, so a lower one may have been missed. Only the nearest neighbours are listed, so longer bonds may be left out.", "The remaining notes are on the crystal's structure and ground state.", "Without spin–orbit coupling, the gap in r²SCAN+rVV10 of a compound of Pb, Bi or Po can be far wider than the real one, as it is in PbTe and Bi₂Te₃.", "With spin–orbit coupling a gap in r²SCAN+rVV10 is usually too narrow, so it needn't be nearer the real one than the gap without."], "caution": "Some of these results are doubtful; see the notes after them.", "structure": {"cell": {"a": 6.365, "b": 3.831, "c": 10.6, "beta": 103.85}, "sites": [["Bi", "2e", 0.1316, 0.25, 0.1599], ["Sc", "2e", 0.2622, 0.25, 0.5174], ["S", "2e", 0.5184, 0.25, 0.3557], ["S", "2e", 0.7262, 0.25, 0.9698], ["S", "2e", 0.9536, 0.25, 0.6301]], "relaxed_in": "r²SCAN+rVV10", "starting_structure": "a calculated one from the Alexandria database"}, "values": {"host_band_gap_eV": 1.81, "stable_charges": [3, 2, 1, 0], "further_charges_may_be_stable": true, "transition_levels": [{"charges": "+3/+2", "above_valence_band_eV": 1.68, "below_conduction_band_eV": 0.13, "kind": "shallow donor"}, {"charges": "+2/+1", "above_valence_band_eV": 1.76, "below_conduction_band_eV": 0.06, "kind": "shallow donor"}, {"charges": "+1/0", "above_valence_band_eV": 1.8, "below_conduction_band_eV": 0.01, "kind": "shallow donor"}], "formation_energy_with_fermi_level_at_valence_band_top_eV": {"+3": -2.28, "+2": -0.59, "+1": 1.17, "0": 2.96}, "formation_energy_with_fermi_level_in_mid_gap_eV": 0.44, "growth_for_these_energies": {"favours_the_defect": "most", "chemical_potentials_from_elements_at_0_K_eV": {"Bi": 0.0}, "in_equilibrium_with": ["the phases into which the crystal would decompose, in its place", "elemental Bi"]}, "opposite_growth": {"chemical_potentials_from_elements_at_0_K_eV": {"Bi": -1.13}, "in_equilibrium_with": ["the phases into which the crystal would decompose, in its place", "elemental S", "solid Bi₂S₃ from the Materials Project"], "adds_to_formation_energy_eV": 1.13}}, "ground_state": {"method": "r²SCAN+rVV10", "program": "our DFT code", "energy_above_hull_meV_per_atom": 50, "magnetic_order": "none"}, "notes_on_the_results": {"notes": ["Aligned by the mean electrostatic potential, HSE06's valence-band top lies 0.22 eV below r²SCAN+rVV10's, and its conduction-band bottom 0.24 eV above r²SCAN+rVV10's, whose gap is 1.35 eV with the supercell's settings. These values leave out spin–orbit coupling, which narrows the ground state's gap by 0.29 eV. Unless it is said below, a deep level stays put while those edges move, so its depth changes by that edge's shift.", "The level (+3/+2) is shallow: no deeper state of its electron was found by a search that began in PBEsol, and a hydrogen-like model with a calculated band mass of 0.66 free-electron masses binds it by roughly 0.13 eV. The level (+2/+1) is shallow: no deeper state of its electron was found by a search that began in PBEsol, and a hydrogen-like model with a calculated band mass of 0.66 free-electron masses binds it by roughly 0.056 eV. The level (+1/0) is shallow: no supercell had that charge, and a hydrogen-like model with a calculated band mass of 0.66 free-electron masses binds it by roughly 0.014 eV.", "At a charge of +3, it has 6 S at 2.65 to 2.93 Å.", "These energies put the crystal 50 meV per atom above its competing phases of other formulas, so it is taken as level with them, which narrows the chemical potentials' range or fixes them.", "No run was made at a charge of 0, so a deeper state there isn't ruled out. No run was made at a negative charge, since the search stops where PBEsol shows no level of the defect's own for more electrons, so such a state isn't ruled out. The search stops at a charge of +3, though the defect has more electrons to lose. So a level may be missing, and the formation energy too high where the Fermi level is low.", "With the Fermi level less than 0.76 eV above the valence-band top its energy is below zero, so it would form until it had pushed the Fermi level back."], "on_the_method": {"known_error": "This sort of defect wasn't checked systematically, but donors' levels deeper than 0.1 eV were 0.4 eV from measured ones on average, and anion vacancies' 0.6 eV; formation energies were 0.5 eV off for Schottky and Frenkel pairs, nearly all in halides, and a like calculation of neutral oxygen vacancies was 0.8 eV off."}}, "run_times": {"this_property": ["Our DFT code, r²SCAN single point, 2 runs (10 atoms): 9 s (36 k-points) and 20 s (150 k-points) on 4 vCPUs (AMD EPYC).", "Our DFT code, r²SCAN single point with band energies (10 atoms, 36 k-points, bands at 101 k-points): 8 s on 16 vCPUs (AMD EPYC).", "Our DFT code, r²SCAN single point with band energies, 2 runs (10 atoms, 36 k-points): 10 s (bands at 24 k-points) and 13 s (bands at 10 k-points) on 4 vCPUs (AMD EPYC).", "Our DFT code, HSE06 single point with band energies (10 atoms, 60 k-points, bands at 1 k-point): 2.0 min on 16 vCPUs (AMD EPYC).", "Our DFT code, r²SCAN single point with band energies (10 atoms, 80 k-points, bands at 4 k-points): 11 s on 4 vCPUs (AMD EPYC).", "Our DFT code, r²SCAN DFPT Γ-point phonons, permittivity and Born charges with their ground state (10 atoms, 60 k-points, further k-points of its own for the field's response): 32 s on 16 vCPUs (AMD EPYC).", "pydefect, finite-size charge corrections, 16 runs: 2 to 3 s each on 4 vCPUs (AMD EPYC), summing to 46 s.", "Its runs, timed or not, include those on the perfect crystal, and any on an element, but not those behind its hull of competing phases."]}}